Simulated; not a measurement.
{"property": "migration barrier, by several methods", "host": "Al2O3", "host_structure": "θ-phase", "defect": "interstitial F", "charge": -1, "unpaired_electrons": 0, "definition": "The highest point of the lowest path that was found on which the guest can travel without end in at least one direction, counted from the defect's lowest form (a form is a relaxed local minimum), at a fixed charge and spin. As for diffusion in equilibrium, the path needn't pass through that form, though a guest that starts there has to get out of it first. The guest may take a host atom's site while that atom stays beside it (within 3.3 Å for the lowest form, unless the path has a lower one, and about 4.7 Å on the way, or 0.3 Å more in the larger cell). It leaves out the energy to form the defect, and any trapping at others. That path is r²SCAN's, for travel along [0 1 0]. A rough first look in r²SCAN tried the charges +1 and −1. This one was taken as the lowest of those over part of the gap. It needn't be the stable one at a given Fermi level.", "in_every_method": "The structures are r²SCAN's, in fixed supercells on the host's r²SCAN lattice, and the other methods' values are at those. A method shares the doubts of those that it builds on. There is no zero-point, thermal or spin–orbit term, and the two functionals have no added dispersion term. The values are for supercells with no spin polarisation, and a state with opposite moments on two parts of the defect can be lower. A charged cell has a uniform background, and no correction, which would nearly cancel in a barrier.", "check_against_measurements": "The only measured barriers of interstitials in oxides were of H, Li and He in TiO₂, SnO₂ and In₂O₃. The methods agreed far better with each other than with those. The search can miss a lower form or path, which no later method would mend, and a measured barrier can include trapping or be along a harder direction.", "methods": [{"method": "r²SCAN", "program": "dft", "how": "Plane-wave PAW DFT, on the host's r²SCAN lattice, with the supercell fixed and all atoms free. Forms were relaxed from many starts and joined by climbing-image elastic bands, in r²SCAN at 420 eV, in 100 sites with one mean-value k-point. The search then went on from its low forms and hops in 240 sites with the Γ point. In all it took 87 relaxations and 46 bands in r²SCAN. r²SCAN's barrier is from single points on the deciding structures, at 520 eV with one mean-value k-point. Those runs were made earlier, and aren't among the times below.", "known_error": "It missed 5 measured barriers in oxides by 0.42 eV on average (at worst 1.16 too low).", "barrier_eV": 0.69}, {"method": "HSE06", "program": "dft", "how": "r²SCAN's value, plus the change from r²SCAN to HSE06 in self-consistent single points, in 100 sites at 520 eV with one mean-value k-point.", "known_error": "It missed 5 measured barriers in oxides by 0.44 eV on average (at worst 1.17 too low).", "barrier_eV": 0.68}, {"method": "RPA+ on r²SCAN's orbitals", "program": "dft", "how": "r²SCAN's value, plus the change from r²SCAN to exact exchange with random-phase correlation and a local short-range correction, evaluated once on r²SCAN's orbitals. That is for the whole cell of 100 sites at 500 eV, without the cores' correlation, at the one k-point (½, ½, 0).", "known_error": "It missed 5 measured barriers in oxides by 0.47 eV on average (at worst 1.16 too low). Another k-point moved its change by up to 0.24 eV in a test with a small gap, and by 0.03 or less in four others.", "barrier_eV": 0.68, "each_run_with_its_scf": ["9.2 minutes on 32 vCPUs, with 18 GiB", "8.7 minutes on 32 vCPUs, with 18 GiB"]}, {"method": "RPA+ on HSE06's orbitals", "program": "dft", "how": "HSE06's value, plus the change from HSE06 to exact exchange with random-phase correlation and a local short-range correction, evaluated once on HSE06's orbitals. That is for the whole cell of 100 sites at 500 eV, without the cores' correlation, at the one k-point (½, ½, 0).", "known_error": "It missed 5 measured barriers in oxides by 0.47 eV on average (at worst 1.16 too low). Other k-points moved its change by up to 0.05 eV in five hops in Si and Ge.", "barrier_eV": 0.69, "each_run_with_its_scf": ["11.7 minutes on 32 vCPUs, with 28 GiB", "11.2 minutes on 32 vCPUs, with 27 GiB"]}, {"method": "CCSD(T) embedded in RPA+", "program": "dft", "how": "The value in RPA+ on HSE06's orbitals, plus the change when coupled cluster with singles, doubles and perturbative triples replaces it for 64 electrons on and around 1 F, 5 Al and 7 O, in the same cell and at the same k-point. It keeps about 8 to 11 virtual natural orbitals for each occupied one, with an MP2 correction for more. The rest of the crystal stays in RPA+.", "known_error": "It missed 5 measured barriers in oxides by 0.46 eV on average (at worst 1.13 too low). A larger region or more virtual orbitals moved it by up to 0.03 eV in five simple closed-shell hops.", "barrier_eV": 0.71, "each_run_with_its_scf_and_rpa": ["42.5 minutes on 32 vCPUs, with 38 GiB", "42.2 minutes on 32 vCPUs, with 39 GiB"]}], "warnings_in_those_runs": {"correlation_precision": "With these settings, the correlated method runs partly below double precision."}, "structures": {"about": "r²SCAN's places in the smaller cell, in Å, of the atoms near the change, at the minimum and then at the saddle, where like atoms are paired by nearness. The saddle needn't lie beside the minimum, so the arrows needn't show a single hop, and an atom's periodic image may be nearer to the guest than the place that is shown. A star marks CCSD(T)'s region.", "unit_cell_ang": [[11.807, 0.0, 0.0], [0.0, 2.909, 0.0], [-1.365, 0.0, 5.451]], "supercell_ang": [[4.539, -7.273, 5.451], [-4.539, -7.273, -5.451], [2.729, 0.0, -10.903]], "atoms": ["F* 0.00 0.00 0.00 → 0.49 -0.73 0.68", "Al* -1.08 1.37 -0.40 → -1.11 1.45 -0.42", "Al* -1.08 -1.37 -0.40 → -1.03 -1.42 -0.31", "Al* 2.18 0.00 1.79 → 2.01 -0.04 1.67", "O* -0.88 -1.55 1.36 → -1.40 -1.53 1.43", "O* 2.19 0.00 0.05 → 2.37 0.08 -0.07", "O* -0.88 1.56 1.36 → -0.75 1.47 1.30", "O* -2.19 0.00 -0.77 → -2.04 0.00 -0.71", "O* 0.19 1.51 -1.75 → 0.21 1.41 -1.63", "O* 0.19 -1.51 -1.75 → 0.21 -1.46 -1.68", "O* 0.81 0.00 2.97 → 0.77 0.00 3.04", "Al* 2.07 -1.47 -1.08 → 2.09 -1.47 -1.10", "Al* -1.05 0.00 2.40 → -1.11 0.01 2.46", "O 1.69 -2.89 0.09 → 1.72 -2.92 0.06", "Al 2.07 1.47 -1.08 → 2.11 1.52 -1.12", "Al 2.09 -2.91 1.80 → 2.09 -2.91 1.78", "O 3.05 -1.49 2.12 → 3.01 -1.46 2.07", "Al 0.34 0.00 -3.04 → 0.34 -0.01 -3.01", "O 0.81 -2.91 3.04 → 0.76 -2.87 2.99", "O 2.18 0.00 -2.44 → 2.19 0.00 -2.50"]}, "run_times": ["r²SCAN single point, in the DFT code, 2 runs (101 atoms): 7 to 8 s each on 16 vCPUs (AMD EPYC).", "HSE06 single point, in the DFT code, 2 runs (101 atoms): 26 to 32 s each on 16 vCPUs (AMD EPYC).", "RPA+ single point on r²SCAN's orbitals, in the DFT code, 2 runs (101 atoms): 520 to 557 s each on 32 vCPUs (AMD EPYC).", "RPA+ single point on HSE06's orbitals, in the DFT code, 2 runs (101 atoms): 672 to 705 s each on 32 vCPUs (AMD EPYC).", "CCSD(T) within RPA+ single point on HSE06's orbitals, in the DFT code, 2 runs (101 atoms): 2,532 to 2,551 s each on 32 vCPUs (AMD EPYC)."]}